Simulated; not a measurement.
{"formula": "MgAg2Zn2", "space_group": "C2/m", "property": "optical response and colour of a metal", "method": {"name": "r²SCAN", "program": "dft", "known_error": "In our tests on 21 metals, its reflectance near 633 nm missed the measured one by 4 percentage points in the median, but by 19 to 28 in copper, TiN and AuAl₂, and in an earlier test by 38 in VN."}, "notes": ["The spectrum is that of independent particles, without local fields or spin–orbit coupling. The free electrons' damping isn't calculated, but taken as 0.1 eV. The transitions between bands are smeared by 0.1 eV, and their lifetimes, which would smooth peaks and dips, are left out.", "A reflectance is a flat surface's at normal incidence, and the colour is that of its mirror reflection in daylight. They and ε are means over polarisations. The film is free-standing and has that mean ε, and the sunlight is AM1.5G. The sphere is far smaller than the wavelength, and a value for a range is a mean over photon energy. The dip is the lowest clear local minimum from 390 to 750 nm, and its place is only rough.", "r²SCAN puts the filled d bands of Ag too high, so any transitions from them begin too low, in a true metal by some tenths of an eV.", "The lowest plasmon is taken as the first energy at which ε₁ rises through zero with an ε₂ under 2, or under 5 if that zero is sharp. The strongest peak of energy loss can lie far higher. Over 8 eV ε₁ often grazes zero, so the plasmon can be many eV wide, and another zero could have counted. Its energy hasn't been tested against measurement."], "structure": {"cell": {"a": 8.663, "b": 4.144, "c": 6.156, "beta": 132.92}, "sites": [["Mg", "2a", 0, 0, 0], ["Ag", "4i", 0.4146, 0, 0.2052], ["Zn", "4i", 0.1931, 0, 0.6052]], "relaxed_in": "r²SCAN", "starting_structure": "a calculated one from the Alexandria database"}, "values": {"unscreened_plasma_energy_of_free_electrons_eV": 7.75, "least_unscreened_plasma_energy_over_polarisations_eV": 7.04, "polarisation_of_plasmon_and_onset": "in the direction in which the crystal conducts best", "lowest_plasmon_eV": 9.52, "interband_onset_eV": null, "reflectance_percent": {"450 nm": 76, "550 nm": 73, "633 nm": 72, "650 nm": 72}, "permittivity_at_633_nm": {"ε1": -16, "ε2": 20}, "dip_in_reflectance": {"wavelength_nm": 610, "reflectance_percent": 71}, "interband_ε2": {"0.5 eV": 63, "0.75 eV": 38, "1 eV": 28, "1.25 eV": 23, "1.5 eV": 23, "2 eV": 20, "3 eV": 7.6, "5 eV": 2.3}, "plasmonic_quality_−ε1/ε2_at_633_nm": 0.8, "colour_CIELAB": {"L*": 88, "a*": -1, "b*": -2, "C*": 2}, "sunlight_absorbed_by_an_opaque_piece_percent": 22, "daylight_through_a_10_nm_film_percent": 19, "width_of_hyperbolic_range_eV": 0.0, "absorption_of_a_small_sphere_in_water_um2_per_um3": {"400 to 700 nm": 11, "700 to 1350 nm": 3.0}, "mean_interband_ε2_from_800_to_2500_nm": 32}, "ground_state": {"method": "r²SCAN", "program": "dft", "energy_above_hull_meV_per_atom": 36, "magnetic_order": "none"}, "notes_on_the_results": {"notes": ["The free electrons' plasma energy is 7.75 eV (8.6 at 4° from a, 7.6 along b and 7.0 nearly perpendicular to the ab plane). The plasmon is given for light polarised in the direction in which the crystal conducts best. With the transitions between bands, the lowest plasmon lies at 9.52 eV, where that polarisation's ε₁ rises through zero and ε₂, with the free electrons' part, is 1.4.", "For light polarised in the direction in which the crystal conducts best, the ε₂ of the transitions between bands is already over 1 at 0.3 eV, the lowest energy that is looked at, so no onset is given. A clear window, in which it stays under 1 just above the plasmon, is looked for only where the plasmon lies under 5 eV.", "At 633 nm, depending on the polarisation, the reflectance runs from 67 to 77%, a contrast of 10 points.", "Between 0.5 and 5 eV, a small sphere of it in water absorbs with its most prominent peak at 4.83 eV, where its cross-section for each volume is 232 μm² per μm³ and ε is −3.4 + 1.7i for the polarisation that absorbs most. The sphere's plasmon needs ε₁ near −3.5 and a small ε₂."]}, "run_times": {"this_property": ["r²SCAN single point with independent-particle optics (5 atoms, 768 k-points, 384-point k-mesh for the optics, 62 bands, k·p interpolation between the k-points): 86 s on 4 vCPUs (AMD EPYC)."]}}